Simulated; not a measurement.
{"formula": "CaSi(BO3)2", "space_group": "R-3", "property": "band gap", "method": {"name": "HSE06, without phonons or spin–orbit coupling, but for the values that name the coupling", "program": "dft"}, "notes": ["HSE06's band edges were sought on its k-mesh, at points where the ground state's bands lie at or near their edges, and where its own levels pointed to a narrower gap. So a place that symmetry doesn't fix is usually taken from those bands, and is only rough.", "Coordinates of k are in the reciprocal axes of the conventional cell."], "values": {"band_gap_eV": 7.86, "gap_type": "indirect", "valence_top_at": "near k = (0.51, −0.47, 0.11)", "conduction_bottom_at": "zone-boundary point k = (0, 0, 1.5)", "least_direct_gap_eV": 7.96, "least_direct_gap_at": "zone-boundary point k = (0, 0, 1.5)", "band_gap_with_spin_orbit_eV": 7.86}, "structure": {"cell": {"a": 4.616, "c": 15.314}, "sites": [["Ca", "3a", 0, 0, 0], ["Si", "3b", 0, 0, 0.5], ["B", "6c", 0, 0, 0.2307], ["O", "18f", 0.0102, 0.4048, 0.9016]], "relaxed_in": "r²SCAN", "starting_structure": "a calculated one from the Open Quantum Materials Database"}, "ground_state": {"method": "r²SCAN", "program": "dft", "energy_above_hull_meV_per_atom": 68, "band_gap_eV": 6.73, "magnetic_order": "none"}, "notes_on_the_results": {"notes": ["Spin–orbit coupling doesn't change the gap in r²SCAN on this structure, and so is taken not to change HSE06's."], "on_the_method": {"known_error": "In our tests on 19 crystals other than halides to which it gave over 6 eV, HSE06 missed the measured gap, mostly an edge of absorption, by 0.65 eV on average, and was usually too narrow."}}, "run_times": {"this_property": ["HSE06 single point with band energies (10 atoms, 4×4×4 k-mesh, bands at 2 k-points): 11 s on 16 vCPUs (AMD EPYC).", "r²SCAN+SOC single point with band energies (10 atoms, 100 k-points, with a search for the band edges over many further k-points): 5 s on 16 vCPUs (AMD EPYC).", "Together these used 4.3 vCPU-minutes.", "Of these, the runs added for a study of the band edges with spin–orbit coupling (methods run: r²SCAN+SOC) used 80 vCPU-seconds.", "A calculation may also rest on runs that weren't added for it."]}}